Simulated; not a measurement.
{"formula": "Tl3DyTm2Se6", "space_group": "C2/m", "property": "relaxed structure and formation energy", "method": {"name": "r²SCAN+rVV10", "program": "our DFT code"}, "notes": ["A learned potential took the relaxation's first steps, and DFT finished it. No distortion of lower symmetry was looked for, except any that an order of spins or orbitals brings, so the crystal may be unstable against one.", "The values with spin–orbit coupling rest on a further run, with no atom moved. All the others leave it out. In our tests on six compounds, our DFT code and VASP differed by 0.01 eV per atom on average in the coupling's effect on the formation energy.", "The hull is built from a list of measured and predicted phases of these elements, in the same method. Most of those were relaxed by a learned potential and then loosely by DFT, which in a few left the potential's cell as it was.", "A label such as Tl1 counts that element's sites, in the structure's order.", "Our list of phases has no other structure of this formula, so none was compared.", "Dy and Tm are calculated as trivalent, with their 4f electrons held in the core, so those moments and levels are left out. Their PAW files are pslibrary's, regenerated with an added f projector that was set by agreement with VASP.", "Holding 4f in the core leaves false steps in formation energy from one lanthanide to the next. The energy above the hull mostly cancels these steps. A frozen 4f shell overstates the lanthanides' contraction. In our r²SCAN tests against measured cells, insulators' volumes were typically 2% too large with Pr or Nd and 1 to 2% too small with Dy to Tm, against 0.5% too large with Y, La or Lu. Tm's empty 4f level may really lie below the conduction band, and narrow the gap.", "The gap in r²SCAN+rVV10 is typically 20 to 30% too narrow, by our tests.", "With spin–orbit coupling a gap in r²SCAN+rVV10 is usually too narrow, so it needn't be nearer the real one than the gap without.", "Its values with spin–orbit coupling are our DFT code's without it, plus the changes that VASP finds in r²SCAN, since our DFT code can't add it with our PAW files that hold 4f electrons in the core."], "structure": {"cell": {"a": 7.087, "b": 12.276, "c": 8.054, "beta": 107.06}, "sites": [["Tl", "2a", 0, 0, 0], ["Tl", "4g", 0, 0.3344, 0], ["Dy", "2d", 0, 0.5, 0.5], ["Tm", "4h", 0, 0.1668, 0.5], ["Se", "4i", 0.231, 0, 0.703], ["Se", "8j", 0.2365, 0.3316, 0.704]], "relaxed_in": "r²SCAN+rVV10", "before_relaxation": {"source": "a calculated one from the Alexandria database", "space_group": "C2/m", "cell": {"a": 7.192, "b": 12.456, "c": 8.14, "beta": 107.13}, "sites": [["Tl", "2a", 0, 0, 0], ["Tl", "4g", 0, 0.334, 0], ["Dy", "2d", 0, 0.5, 0.5], ["Tm", "4h", 0, 0.1667, 0.5], ["Se", "4i", 0.2307, 0, 0.7018], ["Se", "8j", 0.2358, 0.3317, 0.7025]]}}, "values": {"formation_energy_eV_per_atom": -1.601, "energy_above_hull_meV_per_atom": 0, "band_gap_eV": 1.38, "gap_is_direct": false, "least_direct_gap_eV": 1.84, "density_g_per_cm3": 7.87, "volume_Å3_per_atom": 27.91, "magnetic_order_without_4f_moments": "none", "formation_energy_with_spin_orbit_eV_per_atom": -1.567, "band_gap_with_spin_orbit_eV": 1.25, "least_direct_gap_with_spin_orbit_eV": 1.61, "dimensions_of_bonding": 3, "is_polar": false, "nearest_neighbours_Å": {"Tm–Se": 2.82, "Dy–Se": 2.85, "Tl–Se": 3.27}, "neighbours": {"Tl1": "6 Se (2 at 3.27 and 4 at 3.29 Å) [TlSe₆ octahedron, angles 77 to 103°]", "Tl2": "6 Se (2 at 3.27 and 4 at 3.29 Å) [TlSe₆ octahedron, angles 77 to 104°]", "Dy": "6 Se (2 at 2.85 and 4 at 2.86 Å) [DySe₆ octahedron]", "Tm": "6 Se (2 at 2.82 and 4 at 2.83 Å) [TmSe₆ octahedron]", "Se1": "2 Tm at 2.82 Å, 1 Dy at 2.85 Å and 3 Tl (1 at 3.27 and 2 at 3.29 Å)", "Se2": "2 Tm at 2.83 Å, 1 Dy at 2.86 Å and 3 Tl (1 at 3.27 and 2 at 3.29 Å)"}, "lowest_mixture_of_other_formulas": [{"formula": "TlTmSe2", "space_group": "R-3m", "share_of_atoms": 0.667, "formation_energy_eV_per_atom": -1.597, "structure_is_from": "the Materials Project"}, {"formula": "TlDySe2", "space_group": "R-3m", "share_of_atoms": 0.333, "formation_energy_eV_per_atom": -1.608, "structure_is_from": "the Materials Project"}], "energy_above_that_mixture_meV_per_atom": 0}, "notes_on_the_results": {"notes": ["Through its 6 Se, each Tl shares edges with 6 Tl, 2 Dy and 4 Tm, and corners with 2 Dy and 4 Tm. Through its 6 Se, Dy shares edges with 6 Tl and 6 Tm, and corners with 6 Tl. Through its 6 Se, Tm shares edges with 6 Tl, 3 Dy and 3 Tm, and corners with 6 Tl.", "The formation energy is relative to hcp Tl, hcp Dy (taken without spin, though weak 5d moments would lower that metal by about 20 meV per atom in r²SCAN with 4f frozen), hcp Tm (taken without spin, though weak 5d moments would lower that metal by about 25 meV per atom in r²SCAN with 4f frozen) and trigonal Se.", "No moments survive from a start with parallel spins.", "The band gap is indirect, from the zone-boundary point k = (0, 0, 0.5) to a point near k = (0.09, 1, −0.05). The least direct gap lies at the zone-boundary point k = (0, 0, 0.5). Here k is in the reciprocal axes of the conventional cell.", "In VASP's r²SCAN, the gap with spin–orbit coupling is 1.30 eV, against 1.43 eV without it. Its band edges weren't searched for again with spin–orbit coupling, so its gap with that may be too wide."], "on_the_method": {"known_error": "On compounds with a large volume per atom in our tests, it missed measured formation enthalpies by 0.06 eV per atom and volumes by 1.7% on average. Its competing phases and elements may have used any of our builds. Put on one zero, their energies agreed within 0.13 meV per atom in nine of ten, but about one magnetic run in fifty ended in another state."}}, "run_times": {"relaxation_and_ground_state": ["The learned potential PET-OMat, first guess at the structure, which DFT may not use (12 atoms): 8 s on 4 vCPUs (Intel Xeon).", "Our DFT code, r²SCAN+rVV10 single point (12 atoms, 30 k-points, spin-polarised): 48 s on 4 vCPUs (Intel Xeon).", "Our DFT code, r²SCAN+rVV10 relaxation, 2 runs (12 atoms): 18 s (30 k-points, 5 steps) and 21 s (108 k-points, 3 steps) on 16 vCPUs (Intel Xeon).", "Our DFT code, r²SCAN+rVV10 single point with band energies, 3 runs (12 atoms, 30 k-points): from 12 s (bands at 77 k-points) to 15 s (bands at 44 k-points) on 16 vCPUs (Intel Xeon), summing to 40 s."]}}